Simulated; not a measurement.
{"fragment": "SiHI2", "formula": "SiHI2", "covered_by": "O*, 15 in the cell, or 12.1 a nm²", "face": "tetragonal MoSi₂(112)", "about": "Part of a network of reactions for the thermal atomic layer deposition of MoSi2 on itself. The slab was cut from the crystal at rev-vdW-DF2's lattice (a = 3.215, c = 7.867 Å), and is 8.3 Å thick, with its lowest 57% of atoms held and Si outermost. In rev-vdW-DF2 it had the lowest surface energy of 19 endings of 9 low-index faces that aren't polar, each in its smallest cell, at chemical potentials midway between those of the film's equilibria with its two neighbouring solids. In rev-vdW-DF2's tests of this slab with Cl, CO and an adatom, a finer k-mesh than the energies' moved an energy of adsorption by up to 0.02 eV (1.8%), a wider cell (where the site was the same) by 0.03 eV (2.3%), and more held layers by 0.09 eV (7.4%), where the percentages are of those energies' mean size. Its outer atoms shift off their symmetric places, in patterns that lie within 0.02 eV a cell of one another. The film is taken to be this form of the crystal, though it may grow in another, or be amorphous.", "method": "Plane-wave PAW DFT in our DFT code. rev-vdW-DF2 made the structures and vibrations, from starts that learned potentials proposed, and r²SCAN+rVV10, optB88-vdW and RPBE are single points on those structures. optB88-vdW is close kin to rev-vdW-DF2, so their agreement shows little. RPBE has no dispersion, so it binds large fragments too weakly, to the slab and to each other. A star marks what is adsorbed. Energies are electronic, with no zero-point energy unless they say so. PET-MAD ran with D3 dispersion. The slab is Mo24Si60, with its lowest 48 atoms held, in a cell of 1.24 nm² by 25 Å, with a dipole correction. Its k-mesh is 2×2 shifted for structures and 3×3 for energies, which are extrapolated from a Gaussian smearing of 0.2 eV. Each energy had a search for lower electronic states. rev-vdW-DF2's also tested for a magnet, and the other methods have spin only where it found one. In a bond or a structure the slab's atoms are marked (s) and the layer's (l), and z is from the slab's highest atom under the layer alone. Atoms count as bonded within 1.22 times the sum of their covalent radii plus 0.1 Å, and hollows of different stacking aren't told apart. Wavenumbers are with the slab held still, so by the reduced mass the stretch of a bond to one of its atoms is too low, by up to about half where that atom is much the lighter. The layer is held still too, so the stretch of a heavy atom's bond to one of its light atoms can be several times too low. The layer's copies are spectators, and whatever the equation names is added to them. Every structure has that same count, which stay whole on the slab but are arranged anew, and its energy is taken against the layer alone, as its own search arranged it, which needn't be the lowest way. What is added can squeeze the spectators into the rest of a small cell, which can cost more than on a wide face at this coverage. Only a metal atom that is added, bare or in a complex, may bond to spectators, and not if one of its ligands is their like. Any other bond to one counts as another species, and so as another step. Whether such a layer would form, or last at a process's temperature, isn't tested here.", "the_layer_alone_in_rev-vdW-DF2": {"copies_by_their_bonds": {"O to 2 Si": 9, "O to 1 Mo and 2 Si": 6}, "it_rebuilds_the_face": "It moves atoms of the slab by up to about 1.5 Å."}, "known_errors": ["Against 9 binding energies of H, O and small molecules on Ru, Rh and Ir, derived from measurements, the mean absolute error was 0.33 eV (29% of the mean size) in rev-vdW-DF2, 0.49 (43%) in r²SCAN+rVV10, 0.33 (29%) in optB88-vdW and 0.29 (25%) in RPBE. In rev-vdW-DF2, all of them were too strong. RPBE's error is mostly that of NH₃ and two alkanes, which it binds too weakly or not at all. In rev-vdW-DF2, 7 differences between them of over 0.2 eV (0.61 on average) were 25% off, and 100% had the right sign. So rev-vdW-DF2 missed our pass mark (0.2 eV and 25%, with differences under 50% off and 85% right in sign). Trends between faces are barely tested. No measured case had a halogen, a precursor or a large ligand, or was on Mo or a compound.", "That check is of clean faces. Among spectators only two values were checked, water's binding among O on Ru and CO's barrier to burning among O on Rh (with 0.44 of a layer, against the measured 0.5), and the mean absolute error was 0.18 eV (20% of the mean size) in rev-vdW-DF2, 0.33 (37%) in r²SCAN+rVV10, 0.18 (21%) in optB88-vdW and 0.27 (30%) in RPBE. These are too few for a pass.", "A lower arrangement may exist. A fragment that is no step's reactant has seldom had such a start.", "Of 161 random states and tops on covered faces, a search twice as long from another seed found one lower by over 0.1 eV for 29 (18%), by 1.12 eV at most, and only a higher one for 25. It found one for 1 of the 2 that had none.", "In 14 random cases with no spin in the narrower cells, VASP's r²SCAN+rVV10 gave the saddles' heights over their two ends within 0.008 eV of this program's on average (1.0% of their mean size), and 0.04 eV at worst."], "search": "The learned potential PET-MAD relaxed 68 starts, and then 32 changes to the lowest. Some were set aside, as it bonded to a spectator (14 starts); one of the slab's atoms left its site (7 starts); it broke up (5 starts). Another learned potential relaxed the lowest again. DFT relaxed 5 of the proposed structures.", "reaction": "2 HI(g) + SiH4(g) → SiHI2* + 2.5 H2(g)", "its_energy_eV": {"covered": {"rev-vdW-DF2": -2.09, "r²SCAN+rVV10": -2.15, "optB88-vdW": -2.31, "RPBE": -0.79, "range": "1.52 eV, 83% of their mean size (0.22 eV without RPBE)", "signs": "agree"}, "clean": {"rev-vdW-DF2": -2.67, "r²SCAN+rVV10": -2.79, "optB88-vdW": -2.77, "RPBE": -1.76}}, "rise_from_the_clean_face_eV": {"rev-vdW-DF2": 0.57, "r²SCAN+rVV10": 0.64, "optB88-vdW": 0.46, "RPBE": 0.97, "range": "0.51 eV, 77% of their mean size (0.18 eV without RPBE)", "signs": "agree"}, "in_rev-vdW-DF2": {"bonded": "I to 1 Si; Si to 1 Si", "bonded_on_the_clean_face": "Si to 1 Si", "bonds_to_the_slab_Å": {"I1–Si(s)": [2.97], "Si2–Si(s)": [2.41]}, "own_bonds_Å": {"I1–Si2": 2.51, "Si2–H3": 1.5, "Si2–I4": 2.48}, "bader_charge_e": -0.02, "bader_charges_e": {"I1": -0.37, "Si2": 1.34, "H3": -0.6, "I4": -0.4}, "work_function_eV": {"the_layer_alone": 5.82, "with_it": 5.36}, "wavenumbers_cm-1": "39 43 56 59 64 98 246 330 349 600 658 2126", "to_the_nearest_spectators_Å": ["Si2–O(l) 3.20", "Si2–O(l) 3.24", "I1–O(l) 3.31"], "structure_Å": "I1 0.00 0.00 2.49; Si2 0.51 -2.43 2.10; H3 -0.27 -3.13 3.16; I4 2.91 -2.79 2.63; Si(s) 1.08 0.65 -0.21; Si(s) 0.11 -2.80 -0.25; O(l) -0.03 -4.54 -0.25; O(l) -1.66 -2.62 -0.30; O(l) 2.49 1.05 0.57"}, "doubts": ["Some of these results are doubtful; see the notes after them."], "notes_on_the_results": {"doubts": ["SiHI2*, with the layer, moves an atom of the slab by about 1.45 Å, so it doesn't simply lie on the face as that was cut.", "In rev-vdW-DF2 1 of 5 starts of SiHI2* on the clean face didn't stay as they were. The lowest of those became SiHI* + I*, 0.23 eV below the given state, which may be short-lived."]}, "run_times": ["a search for a fragment's layers with the learned potential PET-MAD (105 atoms): 2,355 s on 16 vCPUs (AMD EPYC).", "anneals by molecular dynamics, and relaxations with a learned potential, and not DFT (99 atoms): 109 s on one shared H100.", "relaxations with a learned potential, and not DFT, 2 runs (99 to 103 atoms): 1 to 2 s each on one shared H100.", "rev-vdW-DF2 relaxation of a slab in our DFT code, 10 runs (99 to 103 atoms): 56 to 801 s each on 16 vCPUs (AMD EPYC, Intel Xeon).", "rev-vdW-DF2 single point on a slab in our DFT code, with a search for lower electronic states, 3 runs (99 to 103 atoms): 24 to 448 s each on 16 vCPUs (AMD EPYC, Intel Xeon).", "a search for a fragment's poses with the learned potential PET-MAD (88 atoms): 358 s on 16 vCPUs (AMD EPYC).", "a search for a fragment's poses among spectators with the learned potential PET-MAD (103 atoms): 536 s on 16 vCPUs (AMD EPYC).", "r²SCAN+rVV10 single point on a slab in our DFT code, with a search for lower electronic states, 2 runs (99 to 103 atoms): 122 to 155 s each on 16 vCPUs (AMD EPYC).", "optB88-vdW single point on a slab in our DFT code, with a search for lower electronic states, 2 runs (99 to 103 atoms): 39 to 114 s each on 16 vCPUs (AMD EPYC, Intel Xeon).", "RPBE single point on a slab in our DFT code, with a search for lower electronic states, 2 runs (99 to 103 atoms): 28 to 65 s each on 16 vCPUs (AMD EPYC).", "rev-vdW-DF2 force constants of an adsorbate by finite differences in our DFT code (103 atoms): 560 s on 16 vCPUs (AMD EPYC)."]}